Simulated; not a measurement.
{"formula": "Rb3CeF7", "space_group": "Cm", "property": "refractive index and optical absorption", "method": {"name": "r²SCAN by independent particles, moved to HSE06's gap, without excitons, local fields, phonons or spin–orbit coupling", "program": "dft", "known_error": "In our tests on 54 crystals with direct gaps over 1.2 eV, it missed the refractive index measured below the gap by 3% on average, while Abbe numbers were about a quarter too high, and absorption near the edge was often only half the measured."}, "notes": ["r²SCAN misplaces the f levels of Ce, so the transitions from or to them are unreliable.", "The onsets share the error of HSE06's gap. In our three tests on gaps that end in an empty f level, HSE06 without spin–orbit coupling lay 0 to 1.1 eV above the measured optical gap.", "Coordinates of k are in the reciprocal axes of the conventional cell.", "The remaining notes are on the crystal's structure and ground state.", "The gap of a halide in r²SCAN is typically 25 to 35% too narrow, by our tests."], "caution": "Some of these results are doubtful; see the notes after them.", "structure": {"cell": {"a": 9.018, "b": 8.588, "c": 7.345, "beta": 124.54}, "sites": [["Rb", "2a", 0, 0, 0], ["Rb", "4b", 0.0035, 0.2648, 0.5138], ["Ce", "2a", 0.4556, 0, 0.9792], ["F", "2a", 0.1523, 0, 0.7618], ["F", "2a", 0.366, 0, 0.2068], ["F", "2a", 0.6357, 0, 0.8621], ["F", "4b", 0.1308, 0.3197, 0.2251], ["F", "4b", 0.3726, 0.2152, 0.7746]], "relaxed_in": "r²SCAN", "starting_structure": "a calculated one from the Alexandria database"}, "values": {"refractive_index_at_long_wavelengths": 1.46, "electronic_permittivity": 2.13, "refractive_index_at_589_nm": 1.48, "birefringence_at_long_wavelengths": 0.007, "birefringence_at_589_nm": 0.007, "abbe_number": 43, "onset_of_direct_absorption_at_1_per_μm_eV": 5.18, "onset_above_band_gap_eV": 0.0, "onset_of_direct_absorption_at_10_per_μm_eV": 5.33, "direct_absorption_at_589_nm_per_μm": 0, "efficiency_of_an_ideal_solar_cell_0.5_μm_thick_by_direct_absorption_percent": 0.0}, "ground_state": {"method": "r²SCAN", "program": "dft", "energy_above_hull_meV_per_atom": 6, "magnetic_order": "none"}, "notes_on_the_results": {"notes": ["Every transition is moved up by 1.84 eV, which makes the least direct gap 5.18 eV, as in HSE06. That is also its band gap.", "The transition across r²SCAN's least direct gap, at the zone-boundary point k = (0, 0, 0.5), is forbidden or nearly so: its Kane energy 2|p|²/m is under 0.01 eV. No transition at that point up to 3.0 eV higher has a mean Kane energy of 1 eV.", "Some polarisation reaches 1 per μm at 5.18 eV, and at 5.26 eV all of them do, a spread of 0.08 eV. The first polarisation lies along b and the last at 22° from a, 90° apart.", "Up to 12 eV, the mean ε₂, smoothed by 0.1 eV, has peaks of 1.8 at 5.6 eV, 0.98 at 6.8 eV, 1.1 at 7.4 eV and 1.6 at 11.7 eV.", "Spin–orbit coupling, which is left out, narrows the least direct gap by 0.12 eV, and may move the onsets by as much."]}, "run_times": {"this_property": ["HSE06 single point with band energies (11 atoms, 3×3×3 k-mesh, bands at 7 k-points): 71 s on 16 vCPUs (Intel Xeon).", "r²SCAN single point with independent-particle optics (11 atoms, 75 k-points, 101 bands, k·p interpolation between the k-points): 93 s on 4 vCPUs (Intel Xeon).", "r²SCAN single point with independent-particle optics (11 atoms, 75 k-points, 1 k-point for the optics, 33 empty bands): 14 s on 4 vCPUs (AMD EPYC).", "Together these used 26 vCPU-minutes."]}}